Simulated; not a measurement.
{"fragment": "BO", "formula": "BO", "face": "tetragonal WSi₂(112)", "about": "Part of a survey of atoms and small clusters of C, B, Si and P, some with N or O, which a precursor or co-reactant might leave in the thermal atomic layer deposition of WSi2 on itself. The slab was cut from the crystal at rev-vdW-DF2's lattice (a = 3.226, c = 7.858 Å), and is 8.4 Å thick, with its lowest 57% of atoms held and Si outermost. In rev-vdW-DF2 it had the lowest surface energy of 19 endings of 9 low-index faces that aren't polar, each in its smallest cell, at chemical potentials midway between those of the film's equilibria with its two neighbouring solids. In rev-vdW-DF2's tests of this slab with Cl, CO and an adatom, a finer k-mesh than the energies' moved an energy of adsorption by up to 0.005 eV (0.3%), a wider cell (where the site was the same) by 0.04 eV (2.4%), and more held layers by 0.09 eV (5.5%), where the percentages are of those energies' mean size. Its outer atoms shift off their symmetric places, in patterns that lie within 0.02 eV a cell of one another. The film is taken to be this form of the crystal, though it may grow in another, or be amorphous.", "method": "Plane-wave PAW DFT. rev-vdW-DF2 made the structures and vibrations, from starts that learned potentials proposed, and r²SCAN+rVV10, optB88-vdW and RPBE are single points on those structures. optB88-vdW is close kin to rev-vdW-DF2, so their agreement shows little, and RPBE has no dispersion, so it binds large fragments too weakly. A star marks what is adsorbed. Each fragment is alone in its cell on a clean face, where a film that grows is crowded and rough. Energies are electronic, with no zero-point energy unless they say so. The slab is W24Si60, with its lowest 48 atoms held, in a cell of 1.24 nm² by 25 Å, with a dipole correction. Its k-mesh is 2×2 shifted for structures and 3×3 for energies, which are extrapolated from a Gaussian smearing of 0.2 eV. Each energy had a search for lower electronic states. rev-vdW-DF2's also tested for a magnet, and the other methods have spin only where it found one. Free molecules and solids were relaxed in rev-vdW-DF2 too, in cells and meshes of their own, and each method has one cutoff for them and the slab. Atoms count as bonded within 1.22 times the sum of their covalent radii plus 0.1 Å, and hollows of different stacking aren't told apart. Wavenumbers are with the slab held still, so by the reduced mass the stretch of a bond to one of its atoms is too low, by up to about half where that atom is much the lighter.", "search": "The learned potential PET-MAD relaxed 40 starts, which were made by docking it at random sites. It then tried 16 changes to the lowest. Another learned potential relaxed 48 more starts. DFT relaxed 5 of the proposed structures.", "known_errors": ["Against 9 binding energies of H, O and small molecules on Ru, Rh and Ir, derived from measurements, the mean absolute error was 0.33 eV (29% of the mean size) in rev-vdW-DF2, 0.49 (43%) in r²SCAN+rVV10, 0.33 (29%) in optB88-vdW and 0.29 (25%) in RPBE. In rev-vdW-DF2, all of them were too strong. RPBE's error is mostly that of NH₃ and two alkanes, which it binds too weakly or not at all. In rev-vdW-DF2, 7 differences between them of over 0.2 eV (0.61 on average) were 25% off, and 100% had the right sign. So rev-vdW-DF2 missed our pass mark (0.2 eV and 25%, with differences under 50% off and 85% right in sign). Trends between faces are barely tested. No measured case had a halogen, a precursor or a large ligand, or was on Mo or a compound.", "No measured case had B, Si, P, a bare cluster or a C–C scission, and the error in an energy of formation grows with each atom.", "A random 75 early fragments were searched again, about three times as hard and from another seed. In rev-vdW-DF2 that found a state over 0.1 eV lower (3% of a mean formation energy) in 6 of them, by at most 0.8 eV. The larger ones among them had had about 50 to 65 starts on PET-MAD, where later ones have 112."], "formation_energy_eV": {"reaction": "BH3(g) + H2O(g) → BO* + 2.5 H2(g)", "rev-vdW-DF2": -1.74, "r²SCAN+rVV10": -1.75, "optB88-vdW": -1.72, "RPBE": -1.23, "range": "0.52 eV, 32% of their mean size (0.03 eV without RPBE)", "signs": "agree"}, "in_rev-vdW-DF2": {"bonded": "B to 2 Si and 1 W; O to 1 Si", "bonds_to_the_slab_Å": {"B1–Si(s)": [2.06, 2.14], "B1–W(s)": [2.17], "O2–Si(s)": [1.76]}, "own_bonds_Å": {"B1–O2": 1.35}, "bader_charge_e": -1.25, "bader_charges_e": {"B1": 0.36, "O2": -1.62}, "work_function_eV": {"clean": 4.63, "with_it": 4.72}, "d_band_centre_of_the_bonded_atoms_when_clean_eV": -0.31, "largest_move_of_a_slab_atom_Å": 0.53, "poses_and_their_eV_above_it_on_the_structures_mesh": [["B to 2 Si and 1 W; O to 1 Si", 0.0], ["B to 1 Si", 0.14], ["B to 2 Si and 1 W; O to 1 Si", 0.22], ["B to 1 Si and 1 W", 0.39]], "structure_Å": "B1 0.00 0.00 0.63; O2 0.96 0.31 1.53; W(s) -0.17 -1.20 -1.16; Si(s) -1.12 1.34 -0.47; Si(s) 2.08 0.19 0.18"}, "run_times": ["a search for a fragment's poses with the learned potential PET-MAD (86 atoms): 139 s on 16 vCPUs (AMD EPYC).", "relaxations with a learned potential, and not DFT (86 atoms): 5 s on one shared H100.", "rev-vdW-DF2 relaxation of a slab, 6 runs (84 to 86 atoms): 26 to 237 s each on 16 vCPUs (AMD EPYC, Intel Xeon).", "rev-vdW-DF2 single point on a slab, with a search for lower electronic states, 3 runs (84 to 86 atoms): 16 to 255 s each on 16 vCPUs (AMD EPYC).", "r²SCAN+rVV10 single point on a slab, with a search for lower electronic states, 2 runs (84 to 86 atoms): 82 to 259 s each on 16 vCPUs (AMD EPYC, Intel Xeon).", "optB88-vdW single point on a slab, with a search for lower electronic states, 2 runs (84 to 86 atoms): 29 to 110 s each on 16 vCPUs (AMD EPYC, Intel Xeon).", "RPBE single point on a slab, with a search for lower electronic states, 2 runs (84 to 86 atoms): 19 to 22 s each on 16 vCPUs (AMD EPYC).", "rev-vdW-DF2 force constants of an adsorbate by finite differences in the DFT code (86 atoms): 311 s on 16 vCPUs (Intel Xeon)."]}